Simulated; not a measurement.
{"formula": "K3NpBr6", "space_group": "P2_1/c", "property": "band gap", "method": {"name": "HSE06, without phonons or spin–orbit coupling", "program": "dft", "known_error": "We have no test on such magnets, and in our tests on four magnetic dioxides of actinides HSE06 missed the measured gap by 0.3 eV on average."}, "notes": ["The least direct gap is taken within one spin.", "Spin–orbit coupling, which is left out, splits a partly filled f shell, and may change this gap markedly.", "Coordinates of k are in the reciprocal axes of the conventional cell.", "The remaining notes are on the crystal's structure and ground state.", "A partly filled 5f shell has several states in r²SCAN, and a calculation can end in one that is up to 0.1 eV per atom above the lowest, with another gap and another ranking of the magnetic orders.", "The ground state's moments on neptunium are the spins alone, without the orbital moments that spin–orbit coupling brings. The real moments on neptunium, and their order, may be quite different, or they may vanish.", "r²SCAN puts the filled 5f levels of neptunium too high and the empty ones too low, so the real gap may be much wider than r²SCAN's, as it was by 1.5 to 2 eV in our tests of three dioxides.", "r²SCAN+rVV10 can choose the wrong magnetic order, or give one to a crystal that really has none."], "caution": "The crystal's structure or ground state is in some doubt; see the notes after the results.", "structure": {"cell": {"a": 7.565, "b": 8.465, "c": 13.219, "beta": 122.67}, "sites": [["K", "2a", 0, 0, 0], ["K", "4e", 0.2061, 0.0946, 0.7463], ["Np", "2d", 0.5, 0, 0.5], ["Br", "4e", 0.1247, 0.1734, 0.4361], ["Br", "4e", 0.2687, 0.705, 0.4254], ["Br", "4e", 0.4079, 0.0613, 0.261]], "relaxed_in": "r²SCAN+rVV10", "starting_structure": "a calculated one from the Alexandria database"}, "values": {"band_gap_eV": 3.8, "gap_type": "indirect, but nearly direct", "valence_top_at": "Γ", "conduction_bottom_at": "zone-boundary point k = (0.5, 0, 0)", "least_direct_gap_eV": 3.81, "least_direct_gap_at": "zone-boundary point k = (0.5, 0, 0)", "band_gap_with_spin_orbit_eV": null}, "ground_state": {"method": "r²SCAN+rVV10", "program": "dft", "energy_above_hull_meV_per_atom": 39, "band_gap_eV": 1.92, "band_gap_with_spin_orbit_eV": 1.76, "magnetic_order": "ferromagnetic", "kind_of_order_is_decided_in_this_method": false}, "notes_on_the_results": {"notes": ["Both edges belong to the majority spin.", "HSE06 with spin–orbit coupling isn't set up here for magnets. The change that the coupling makes in r²SCAN+rVV10 would leave a gap of 3.64 eV, but what it does to this partly filled shell there needn't hold in HSE06.", "The remaining notes are on the crystal's structure and ground state.", "The magnetic order is undecided, since the lowest states are too close to rank with confidence. The spins lie 7.6 Å or more apart and hardly couple, so they would be paramagnetic at all but the lowest temperatures."]}, "run_times": {"this_property": ["HSE06 single point with band energies, 2 runs (20 atoms, 12 k-points, bands at 7 k-points, spin-polarised): 7.8 to 9.2 min each on 32 vCPUs (Intel Xeon).", "PBEsol+U single point, 2 runs (20 atoms, 4 k-points, spin-polarised): 17 s to 7.0 min each on 4 vCPUs (Intel Xeon).", "PBEsol+U search for the lowest filling of the orbitals (20 atoms, 4 k-points, spin-polarised, light settings): 4.7 min on 4 vCPUs (Intel Xeon).", "Together these used 9.9 vCPU-hours."]}}